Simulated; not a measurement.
{"formula": "Ca5Zn2Sn", "space_group": "I4/mcm", "property": "Bader charges", "method": {"name": "r²SCAN, with Bader's analysis of the density", "program": "our DFT code", "known_error": "In our tests on over 100 crystals, our DFT code's and VASP's mean charges of an element differed by 0.01 e in the median, and by about 0.3 e at most, in perchlorates, where our DFT code's match a calculation with all the electrons."}, "notes": ["Sites are numbered by element in the order of the structure's list, and are given only where an element's atoms differ by 0.05 e or more.", "A Bader charge is not an oxidation state: in a salt it's usually smaller, and in an alloy it also counts how the atoms share the space.", "Our own script averages the atoms' charges, and gives any maximum of the density on a bond between two like atoms of a non-metal or metalloid to those atoms.", "Electrons between the atoms, as in an electride, count as an atom's unless the density has a maximum there.", "The values leave out spin–orbit coupling."], "caution": "The crystal's structure or ground state is in some doubt; see the notes after the results.", "values": {"mean_charges_e": {"Ca": 1.28, "Zn": -1.77, "Sn": -2.85}, "charges_of_unlike_sites_e": {"Ca1": 1.21, "Ca2": 1.29}, "mean_basin_volumes_Å3": {"Ca": 17.8, "Zn": 41.5, "Sn": 67.0}}, "structure": {"cell": {"a": 7.957, "c": 15.106}, "sites": [["Ca", "4c", 0, 0, 0], ["Ca", "16l", 0.1773, 0.6773, 0.1428], ["Zn", "8h", 0.3902, 0.8902, 0], ["Sn", "4a", 0, 0, 0.25]], "relaxed_in": "r²SCAN", "starting_structure": "a calculated one from the Alexandria database"}, "ground_state": {"method": "r²SCAN", "program": "our DFT code", "energy_above_hull_meV_per_atom": 8, "magnetic_order": "ferromagnetic", "kind_of_order_is_decided_in_this_method": false}, "notes_on_the_results": {"notes": ["The remaining notes are on the crystal's structure and ground state.", "The magnetic order is undecided, since the lowest states are too close to rank with confidence. DFT often gives a metal weak moments that the real one lacks, so this one's may not be real."]}, "run_times": {"this_property": ["Our DFT code, r²SCAN single point with Bader charges (16 atoms, 200 k-points, spin-polarised): 50 s on 16 vCPUs (AMD EPYC)."]}}